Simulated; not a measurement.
{"formula": "Na2ZrSiO5", "space_group": "P2_1/c", "property": "effective masses", "method": {"name": "r²SCAN without spin–orbit coupling or phonons, as the bare bands' conductivity masses, averaged over each edge's carriers at 300 K", "program": "The DFT code and BoltzTraP2 26.3.1", "known_error": "In our tests against HSE06 with spin–orbit coupling, r²SCAN's mean masses were 8% off for the electrons of 12 semiconductors and 13% off for the holes of nine, which were mostly too light."}, "notes": ["A carrier's mass is the harmonic mean over directions.", "The distance to the next band is the least at one k-point, among the states within 0.1 eV of the edge.", "A density-of-states mass gives the effective density of states at 300 K, and can lie under the conductivity mass where a band isn't parabolic.", "Values are capped at 50 mₑ. A heavier mass is only rough, and the interpolation's noise can make it far too light.", "Coordinates of k are in the reciprocal axes of the conventional cell.", "The remaining notes are on the crystal's structure and ground state.", "The gap in r²SCAN is typically 20 to 30% too narrow, by our tests."], "values": {"electron_mass_mₑ": 0.81, "electron_masses_by_direction_mₑ": {"at 9° from c": 0.75, "along b": 0.8, "at 9° from the normal to the bc plane": 0.88}, "electron_density_of_states_mass_mₑ": 0.71, "effective_density_of_conduction_states_at_300_K_per_cm3": 1.5e+19, "conduction_bottom_at": "Γ", "distance_to_the_next_conduction_band_eV": 0.11, "hole_mass_mₑ": 1.7, "hole_masses_by_direction_mₑ": {"along b": 0.55, "along c": "over 50", "normal to the bc plane": "over 50"}, "hole_density_of_states_mass_mₑ": 7.1, "effective_density_of_valence_states_at_300_K_per_cm3": 4.8e+20, "valence_top_at": "zone-boundary point k = (0.5, 0, 0)", "distance_to_the_next_valence_band_eV": 0.0}, "structure": {"cell": {"a": 13.918, "b": 5.462, "c": 13.692, "beta": 119.75}, "sites": [["Na", "4e", 0.0771, 0.234, 0.4294], ["Na", "4e", 0.1794, 0.7387, 0.8509], ["Na", "4e", 0.3198, 0.2448, 0.6702], ["Na", "4e", 0.4211, 0.7347, 0.8522], ["Zr", "4e", 0.0649, 0.2354, 0.6924], ["Zr", "4e", 0.435, 0.7379, 0.1279], ["Si", "4e", 0.1592, 0.7195, 0.592], ["Si", "4e", 0.3403, 0.223, 0.9319], ["O", "4e", 0.002, 0.5248, 0.7321], ["O", "4e", 0.0901, 0.6996, 0.9599], ["O", "4e", 0.123, 0.6028, 0.1633], ["O", "4e", 0.1348, 0.0699, 0.1047], ["O", "4e", 0.2091, 0.2229, 0.3483], ["O", "4e", 0.2918, 0.7513, 0.1416], ["O", "4e", 0.3579, 0.5674, 0.4684], ["O", "4e", 0.3824, 0.1005, 0.5407], ["O", "4e", 0.4104, 0.2124, 0.3687], ["O", "4e", 0.493, 0.0326, 0.2278]], "relaxed_in": "r²SCAN", "starting_structure": "a measured one from the Crystallography Open Database"}, "ground_state": {"method": "r²SCAN", "program": "dft", "energy_above_hull_meV_per_atom": 0, "magnetic_order": "none"}, "notes_on_the_results": {"notes": ["The valence band comes within 0.02 eV of its top at Γ too.", "Holes, whose edge lies at the zone-boundary point k = (0.5, 0, 0): 0.55 mₑ along b, 670 along c and 12000 normal to the bc plane, with a harmonic mean of 1.66. Their band comes within 0.02 eV of that edge at Γ, where the gap counts as direct. Their density-of-states mass, with all bands and valleys, is 7.11 mₑ. At the edge's own wavevector, the next band lies 0.01 eV lower. Among the states within 0.1 eV of the edge, that vertical distance falls to zero."]}, "run_times": {"this_property": ["r²SCAN single point with band energies, 5 runs (72 atoms, 15 k-points): from 26 s (bands at 25 k-points) to 4.5 min (bands at 244 k-points) on 16 vCPUs, summing to 13 min.", "BoltzTraP2, band interpolation and Boltzmann transport (72 atoms, 23 bands, 374 irreducible k-points): 9 s on 4 vCPUs (AMD EPYC).", "Together these used 3.4 vCPU-hours."]}}